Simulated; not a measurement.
{"formula": "La3Pt4", "space_group": "R-3", "property": "shifts of the vibrations at Γ with pressure", "method": {"name": "harmonic modes at Γ, from force constants by perturbation theory in r²SCAN, in cells with 2% less and more volume, with the shape and atoms relaxed", "program": "The DFT code, with our own scripts for the modes and their slopes", "known_error": "In our only test on a metal, Sb, the slope was nearly twice the measured one, while in 14 insulators without moments, half of 62 measured slopes, all under 10 cm⁻¹ per GPa, were met within 0.4."}, "notes": ["A Grüneisen parameter is −d ln ν/d ln V, and a slope is that times the frequency over the bulk modulus, both at zero pressure and 0 K.", "Under 50 cm⁻¹ neither a Grüneisen parameter nor a slope counts as a value, since a small error in the forces can change them much.", "In our tests, two codes' Grüneisen parameters differed by up to 0.15 for lines above 170 cm⁻¹, and mostly by up to 0.4 for those from 90 to 150, and none under 90 was compared. For a line near 90 cm⁻¹ that pressure softens fast, they were −5.9 and −4.4.", "In our tests on 20 non-magnetic metals in r²SCAN, 1.5 times the k-points along each axis changed the highest line's Grüneisen parameter by 3% or less in 18, and by 10 and 14% in the other two.", "The k-points can move a metal's low modes far: in our tests a denser mesh raised one by half in one metal, and made a large imaginary one real in another.", "The values leave out spin–orbit coupling."], "caution": "Some of these results are doubtful; see the notes after them.", "structure": {"cell": {"a": 13.935, "c": 5.828}, "sites": [["La", "18f", 0.0419, 0.2085, 0.2413], ["Pt", "3a", 0, 0, 0], ["Pt", "3b", 0, 0, 0.5], ["Pt", "18f", 0.0545, 0.4452, 0.3876]], "relaxed_in": "r²SCAN", "starting_structure": "a calculated one from the Materials Project"}, "values": {"highest_mode_slope_cm-1_per_GPa": 2.2, "highest_mode_gruneisen_parameter": 1.5, "least_gruneisen_parameter_of_modes_from_50_cm-1": 1.0, "modes": [{"frequency_cm-1": 41, "symmetry": "Ag", "allowed_in": "Raman", "gruneisen_parameter": null, "slope_cm-1_per_GPa": null, "kinetic_energy_and_motion": "Pt 92%"}, {"frequency_cm-1": 43, "symmetry": "Eu", "allowed_in": "infrared", "gruneisen_parameter": null, "slope_cm-1_per_GPa": null, "kinetic_energy_and_motion": "Pt 74%, La 26%"}, {"frequency_cm-1": 46, "symmetry": "Au", "allowed_in": "infrared", "gruneisen_parameter": null, "slope_cm-1_per_GPa": null, "kinetic_energy_and_motion": "Pt 99%"}, {"frequency_cm-1": 50, "symmetry": "Eg", "allowed_in": "Raman", "gruneisen_parameter": null, "slope_cm-1_per_GPa": null, "kinetic_energy_and_motion": "Pt 77%, La 23%"}, {"frequency_cm-1": 50, "symmetry": "Au", "allowed_in": "infrared", "gruneisen_parameter": null, "slope_cm-1_per_GPa": null, "kinetic_energy_and_motion": "Pt 97%"}, {"frequency_cm-1": 56, "symmetry": "Eu", "allowed_in": "infrared", "gruneisen_parameter": 2.2, "slope_cm-1_per_GPa": 1.2, "kinetic_energy_and_motion": "Pt 86%"}, {"frequency_cm-1": 59, "symmetry": "Au", "allowed_in": "infrared", "gruneisen_parameter": 2.9, "slope_cm-1_per_GPa": 1.8, "kinetic_energy_and_motion": "La 63%, Pt 37%"}, {"frequency_cm-1": 61, "symmetry": "Eg", "allowed_in": "Raman", "gruneisen_parameter": 1.7, "slope_cm-1_per_GPa": 1.1, "kinetic_energy_and_motion": "Pt 83%, La 17%"}, {"frequency_cm-1": 62, "symmetry": "Eu", "allowed_in": "infrared", "gruneisen_parameter": 1.5, "slope_cm-1_per_GPa": 0.9, "kinetic_energy_and_motion": "Pt 70%, La 30%"}, {"frequency_cm-1": 63, "symmetry": "Au", "allowed_in": "infrared", "gruneisen_parameter": 2.1, "slope_cm-1_per_GPa": 1.4, "kinetic_energy_and_motion": "Pt 86%"}, {"frequency_cm-1": 67, "symmetry": "Ag", "allowed_in": "Raman", "gruneisen_parameter": 1.0, "slope_cm-1_per_GPa": 0.7, "kinetic_energy_and_motion": "Pt 73%, La 27%"}, {"frequency_cm-1": 73, "symmetry": "Eg", "allowed_in": "Raman", "gruneisen_parameter": 3.0, "slope_cm-1_per_GPa": 2.2, "kinetic_energy_and_motion": "Pt 80%, La 20%"}, {"frequency_cm-1": 75, "symmetry": "Ag", "allowed_in": "Raman", "gruneisen_parameter": 2.7, "slope_cm-1_per_GPa": 2.1, "kinetic_energy_and_motion": "Pt 96%"}, {"frequency_cm-1": 89, "symmetry": "Eu", "allowed_in": "infrared", "gruneisen_parameter": 1.4, "slope_cm-1_per_GPa": 1.3, "kinetic_energy_and_motion": "Pt 92%"}, {"frequency_cm-1": 91, "symmetry": "Ag", "allowed_in": "Raman", "gruneisen_parameter": 2.1, "slope_cm-1_per_GPa": 2.0, "kinetic_energy_and_motion": "La 79%, Pt 21%"}, {"frequency_cm-1": 93, "symmetry": "Eu", "allowed_in": "infrared", "gruneisen_parameter": 2.3, "slope_cm-1_per_GPa": 2.2, "kinetic_energy_and_motion": "Pt 54%, La 46%"}, {"frequency_cm-1": 94, "symmetry": "Eg", "allowed_in": "Raman", "gruneisen_parameter": 2.0, "slope_cm-1_per_GPa": 1.9, "kinetic_energy_and_motion": "La 84%, Pt 16%"}, {"frequency_cm-1": 96, "symmetry": "Au", "allowed_in": "infrared", "gruneisen_parameter": 2.7, "slope_cm-1_per_GPa": 2.7, "kinetic_energy_and_motion": "La 59%, Pt 41%"}, {"frequency_cm-1": 109, "symmetry": "Eg", "allowed_in": "Raman", "gruneisen_parameter": 2.4, "slope_cm-1_per_GPa": 2.7, "kinetic_energy_and_motion": "La 62%, Pt 38%"}, {"frequency_cm-1": 110, "symmetry": "Au", "allowed_in": "infrared", "gruneisen_parameter": 2.1, "slope_cm-1_per_GPa": 2.3, "kinetic_energy_and_motion": "La 63%, Pt 37%"}, {"frequency_cm-1": 114, "symmetry": "Eu", "allowed_in": "infrared", "gruneisen_parameter": 2.4, "slope_cm-1_per_GPa": 2.8, "kinetic_energy_and_motion": "La 66%, Pt 34%"}, {"frequency_cm-1": 120, "symmetry": "Eu", "allowed_in": "infrared", "gruneisen_parameter": 2.3, "slope_cm-1_per_GPa": 2.9, "kinetic_energy_and_motion": "La 74%, Pt 26%"}, {"frequency_cm-1": 123, "symmetry": "Eg", "allowed_in": "Raman", "gruneisen_parameter": 1.6, "slope_cm-1_per_GPa": 2.0, "kinetic_energy_and_motion": "La 93%"}, {"frequency_cm-1": 125, "symmetry": "Ag", "allowed_in": "Raman", "gruneisen_parameter": 2.1, "slope_cm-1_per_GPa": 2.6, "kinetic_energy_and_motion": "La 85%"}, {"frequency_cm-1": 131, "symmetry": "Au", "allowed_in": "infrared", "gruneisen_parameter": 2.2, "slope_cm-1_per_GPa": 3.0, "kinetic_energy_and_motion": "La 62%, Pt 38%"}, {"frequency_cm-1": 144, "symmetry": "Ag", "allowed_in": "Raman", "gruneisen_parameter": 1.5, "slope_cm-1_per_GPa": 2.2, "kinetic_energy_and_motion": "La 97%"}], "bulk_modulus_GPa": 97, "percent_change_of_axes_for_1_percent_of_volume": {"a": 0.38, "c": 0.23}}, "ground_state": {"method": "r²SCAN", "program": "dft", "energy_above_hull_meV_per_atom": 0, "magnetic_order": "none"}, "notes_on_the_results": {"notes": ["If it's really a metal, free electrons largely hide the infrared lines.", "A separate calculation of its harmonic spectrum, by frozen waves, found no imaginary mode at its own wavevectors."]}, "run_times": {"this_property": ["r²SCAN relaxation in a fixed cell, 5 runs (14 atoms, 320 k-points): from 27 s (2 steps) to 44 s (3 steps) on 16 vCPUs (Intel Xeon), summing to 2.9 min.", "r²SCAN DFPT Γ-point phonons with their ground state, 3 runs (14 atoms, 320 k-points): 52 to 68 min each on 16 vCPUs (Intel Xeon), summing to 2.9 h.", "Together these used 48 vCPU-hours."]}}